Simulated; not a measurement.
{"formula": "Na3MoBr7", "space_group": "Cm", "property": "effective masses", "method": {"name": "r²SCAN+U+rVV10 without spin–orbit coupling or phonons, as the bare bands' conductivity masses, averaged over each edge's carriers at 300 K", "program": "The DFT code and BoltzTraP2 26.3.1"}, "notes": ["A carrier's mass is the harmonic mean over directions.", "The distance to the next band is the least at one k-point, among the states within 0.1 eV of the edge.", "The moments are held in their order, which a real crystal may have lost at 300 K. Another order, even of nearly the same energy, can halve or double a heavy mass.", "Values are capped at 50 mₑ. A heavier mass is only rough, and the interpolation's noise can make it far too light.", "These masses can depend strongly on the U, and with the same U two codes differed by a quarter in one of our tests. Real carriers in such a crystal may hop as small polarons, which are left out.", "The remaining notes are on the crystal's structure and ground state.", "r²SCAN+U+rVV10 can choose the wrong magnetic order, or give one to a crystal that really has none."], "caution": "Some of these results are doubtful; see the notes after them.", "structure": {"cell": {"a": 11.596, "b": 8.887, "c": 7.039, "beta": 95.51}, "sites": [["Na", "2a", 0, 0, 0], ["Na", "4b", 0.173, 0.2717, 0.4829], ["Mo", "2a", 0.67, 0, 0.9873], ["Br", "2a", 0.0731, 0, 0.386], ["Br", "2a", 0.539, 0, 0.2651], ["Br", "2a", 0.8035, 0, 0.7028], ["Br", "4b", 0.0393, 0.3004, 0.8118], ["Br", "4b", 0.2974, 0.296, 0.1422]], "relaxed_in": "r²SCAN+U+rVV10 (U = 2.7 eV on Mo)", "starting_structure": "a calculated one from the Alexandria database"}, "values": {"electron_mass_mₑ": 11, "electron_masses_by_direction_mₑ": {"along b": 6.1, "along a": 9.0, "normal to the ab plane": "over 50"}, "electron_density_of_states_mass_mₑ": 6.1, "effective_density_of_conduction_states_at_300_K_per_cm3": 3.7e+20, "distance_to_the_next_conduction_band_of_its_spin_eV": 1.45, "hole_mass_mₑ": 18, "hole_masses_by_direction_mₑ": {"along b": 12, "at 26° from c": 16, "along [101]": "over 50"}, "hole_density_of_states_mass_mₑ": 13, "effective_density_of_valence_states_at_300_K_per_cm3": 1.1e+21, "distance_to_the_next_valence_band_of_its_spin_eV": 0.01}, "ground_state": {"method": "r²SCAN+U+rVV10", "program": "dft", "energy_above_hull_meV_per_atom": 105, "magnetic_order": "antiferromagnetic", "kind_of_order_is_decided_in_this_method": false}, "notes_on_the_results": {"notes": ["Electrons: 6.06 mₑ along b, 9.03 along a and 1800 normal to the ab plane, with a harmonic mean of 10.9. Their density-of-states mass, with all bands and valleys, is 6.06 mₑ. At the edge's own wavevector, the next band of its spin lies 1.47 eV higher. Among the states within 0.1 eV of the edge, that vertical distance falls to about 1.45 eV.", "Holes: 11.8 mₑ along b, 16.1 at 26° from c and 63 along [101], with a harmonic mean of 18.4. Their density-of-states mass, with all bands and valleys, is 12.6 mₑ. At the edge's own wavevector, the next band of its spin lies 0.07 eV lower. Among the states within 0.1 eV of the edge, that vertical distance falls to about 0.01 eV.", "The magnetic cell is twice as large as the crystal's primitive cell. That folds the bands, so the next band can be the same one, brought from another wavevector.", "The remaining notes are on the crystal's structure and ground state.", "The magnetic order is undecided, since the lowest states are too close to rank with confidence. The spins lie 7.0 Å or more apart and hardly couple, so they would be paramagnetic at all but the lowest temperatures.", "The gap depends on the order: in r²SCAN+U+rVV10 and on the same k-points, another state, with a net moment of 2.0 μB per formula unit, has a gap that is 0.11 eV narrower.", "The gap in r²SCAN+U+rVV10 may be too narrow, but a U on Mo or W can also open a gap in a crystal that is really a metal."], "on_the_method": {"known_error": "We have no test on magnets or on bands as narrow as its electrons' and holes', whose masses depend strongly on the functional and the U, and whose real carriers often hop as small polarons."}}, "run_times": {"this_property": ["r²SCAN+U+rVV10 single point with band energies, 5 runs (22 atoms, 72 k-points, spin-polarised): from 53 s (bands at 24 k-points) to 7.9 min (bands at 320 k-points) on 16 vCPUs (Intel Xeon), summing to 17 min.", "BoltzTraP2, band interpolation and Boltzmann transport (22 atoms, 22 bands, 181 irreducible k-points): 5 s on 4 vCPUs (AMD EPYC).", "Together these used 4.4 vCPU-hours."]}}